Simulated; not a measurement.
{"formula": "CsSb2F11", "space_group": "P2_1/c", "property": "Mössbauer parameters", "of": {"nucleus": "121Sb"}, "method": {"name": "r²SCAN", "program": "dft", "known_error": "In our tests its isomer shifts missed 16 measured ones by 0.5 mm/s on average, and its quadrupole couplings missed 83 measured ones of various elements, three of them Sb's, by 10% in the median."}, "notes": ["The parameters are for atoms at rest. Velocities are for the γ ray of 37.13 keV. The coupling is eQVzz, for the ground level's tabulated quadrupole moment Q of −543 mb (Stone, IAEA, INDC(NDS)-0833, 2021). A site's number counts its element's sites in the structure's order.", "The isomer shift is against InSb, from the density at the nucleus by a straight line that is fitted to the measured shifts of 16 sites. In our tests that line put InSb itself at +0.47 mm/s, and not at zero. How well it ranks similar crystals hasn't been tested.", "Spin–orbit coupling is left out, which can move the gradients at and beside Sb. In our tests it moved some heavy elements' by next to nothing, and Bi's in Bi₂Se₃ by over half.", "The remaining notes are on the crystal's structure and ground state.", "The gap of a halide in r²SCAN is typically 25 to 35% too narrow, by our tests."], "structure": {"cell": {"a": 7.73, "b": 14.263, "c": 9.558, "beta": 114.52}, "sites": [["Cs", "4e", 0.2358, 0.1297, 0.2248], ["Sb", "4e", 0.2223, 0.6947, 0.807], ["Sb", "4e", 0.2349, 0.0486, 0.7585], ["F", "4e", 0.0081, 0.6284, 0.8438], ["F", "4e", 0.0199, 0.7369, 0.6267], ["F", "4e", 0.0831, 0.5513, 0.1467], ["F", "4e", 0.1489, 0.0244, 0.9127], ["F", "4e", 0.1779, 0.7038, 0.4125], ["F", "4e", 0.2412, 0.5851, 0.706], ["F", "4e", 0.2871, 0.0862, 0.592], ["F", "4e", 0.3468, 0.1596, 0.8627], ["F", "4e", 0.3826, 0.6398, 0.9947], ["F", "4e", 0.4162, 0.7433, 0.2758], ["F", "4e", 0.4537, 0.5254, 0.3445]], "relaxed_in": "r²SCAN", "starting_structure": "a calculated one from the Materials Project"}, "values": {"sites": {"Sb1": {"isomer_shift_mm_per_s": 9.69, "quadrupole_coupling_mm_per_s": -5.32, "Vzz_1e21_V_per_m2": 12.1, "asymmetry": 0.14, "Vzz_axis": "towards a neighbouring F"}, "Sb2": {"isomer_shift_mm_per_s": 9.65, "quadrupole_coupling_mm_per_s": -5.6, "Vzz_1e21_V_per_m2": 12.8, "asymmetry": 0.12, "Vzz_axis": "towards a neighbouring F"}}, "mean_isomer_shift_mm_per_s": 9.67}, "ground_state": {"method": "r²SCAN", "program": "dft", "energy_above_hull_meV_per_atom": 0, "magnetic_order": "none"}, "notes_on_the_results": {"notes": ["By Löwdin's projections, Sb1's valence shell holds 0.88 s and 1.45 p electrons, of which the p orbital along the axis of Vzz holds 0.48 electrons, and the two across it 0.48 each on average; Sb2's valence shell holds 0.88 s and 1.45 p electrons, of which the p orbital along the axis of Vzz holds 0.48 electrons, and the two across it 0.48 each on average. These counts move charge from anions to cations, so they compare only between sites with like neighbours, and to about 0.03 electron. In our tests an imbalance of under 0.2 electron followed the gradient poorly. In a few test crystals an s electron was worth about −19 mm/s of shift, and a p electron +1."]}, "run_times": {"this_property": ["r²SCAN single point with electric field gradients (56 atoms, 48 k-points): 38 s on 16 vCPUs (AMD EPYC).", "r²SCAN single point (56 atoms, 48 k-points): 62 s on 16 vCPUs (AMD EPYC).", "Together these used 27 vCPU-minutes."]}}